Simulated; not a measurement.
{"title": "Infrared bands before and after a step. First ligand exchange, on amorphous Al₂O₃ with 7.2 OH per nm²: SiMe₃(NMe₂) binds at O–H and loses NMe₂ as HNMe₂", "sort": "first ligand exchange", "process": "Steps of this sort occur in an inhibitor's adsorption for area-selective deposition. These molecules and this surface are one of many combinations that were calculated for comparison, and need not be a working process.", "equation": "O–H* + SiMe₃(NMe₂) → O–SiMe₃* + HNMe₂", "notation": "A star marks what is bound to the surface. Me is methyl and NMe₂ is dimethylamido.", "surface": "amorphous Al₂O₃ with 7.2 OH per nm²", "molecules": ["SiMe₃(NMe₂), (dimethylamino)trimethylsilane (DMATMS)", "HNMe₂, dimethylamine"], "series": [{"series": "on several surfaces: SiMe₃(NMe₂) binds at X–H and loses NMe₂ as HNMe₂", "what_changes": "the surface", "here": "amorphous Al₂O₃ with 7.2 OH per nm²"}], "method": {"structures": "The slab was cut from a glass that the learned potential PET-MAD-S 1.6 quenched from the melt, and that r²SCAN+rVV10 relaxed to zero stress. Its lower part is held, and carries three split water molecules. That potential placed the water, and annealed the slab, and r²SCAN+rVV10 then chose among several forms. This is one patch of 1.1 nm² of one glass, whose sites differ from each other and from other patches'. A learned potential (or in a few steps a rule) proposed the step's product, and r²SCAN+rVV10 in our DFT code relaxed it and the surface before the step. Lower forms may exist. The periodic cell is 10.36 by 10.70 Å at 90°, with about 10 Å of vacuum along z. For this record each method relaxed all but the 52 held atoms again, in that same cell, by our quasi-Newton optimiser on VASP's forces, to 0.015 eV/Å unless a doubt says otherwise.", "dft": "Plane-wave PAW DFT in VASP 6.6.1, with a cutoff of 520 eV, the Γ point alone, Gaussian smearing of 0.01 eV, a dipole correction, and no spin unless a note says so. A value is r²SCAN+rVV10's unless it names another method.", "vibrations": "Each method's force constants are from central differences of its forces, at ±0.03 Å, or ±0.015 Å for an H on C, N, O, F or another H. Only the atoms whose positions are listed move: the added and the reacting groups, some other groups whose bond to H the step stretches, shortens or turns, and some of the atoms that hold them. The others are held in place, and atoms that a translation of the slab relates share their constants.", "bands": "A band gathers nearby modes with one assignment, and gives their summed intensity and their mean wavenumber, weighted by the intensities of r²SCAN+rVV10's modes. Another method's modes, and those with every moving H replaced by D, are matched by overlap, and left out where that is poor. Modes under 300 cm⁻¹ aren't given, nor the slab's own, nor most that are dark because like groups move out of phase. A band's coupling is the kinetic energy that the held neighbours would have as free masses, as a share of its own. It's stated from 4%, where the band is less sure, and the band is left out from 8%, or from 30% for a ligand's own motion. Some that are given still lie among the slab's own phonons, and would mix with them.", "assignments": "Our code makes the assignments, by each bond's share of the potential energy and the bends' kinetic energies. Shares are rough for bends, and for bonds in a ring or a bridge, so a name with a share under half is unsure too. “On” lists a group's bonded neighbours, and a dash says nothing of a bond's order. Symmetric and antisymmetric compare a bridge's bonds to like atoms, and otherwise the like bonds of the atom that is named first. A skeletal bend changes the directions of the named atom's bonds to heavy atoms. Its share is scaled down above 1100 cm⁻¹, where such motion is mostly recoil. A force constant is the Cartesian one between the bond's two atoms, along the bond, and not a valence one.", "intensities": "An intensity is the usual double-harmonic one, per mole of cells, for only the named directions of the field. The normal one is from the slope of the whole cell's dipole, so it includes the slab's screening, and is that for a field in the vacuum. That slope is found from the forces in fields of ±0.1 V/Å in PBEsol, and otherwise from the displacements. The in-plane one sums both directions, from PBEsol's Born charges by perturbation theory, with no dipole correction. These are rough on so few k-points, and what their sum misses zero by is taken off the slab's own heavy atoms. ", "anharmonicity": "“With anharmonicity” is an estimate for stretches of H, which takes each bond as a Morse oscillator whose exponent is from DFT's forces at ±0.06 Å, with one exponent for all of a carbon's H. It's rough for hydrogen-bonded groups."}, "known_errors": ["Against 27 measured bands of groups on oxides and nitrides, mostly as powders or films, r²SCAN+rVV10's wavenumbers (with anharmonicity for stretches of H, and otherwise harmonic) are a median 1.5% off, or 27 cm⁻¹, with 11 too high. 25 are within 6%, and the worst is 9% off. Of 24 differences of 20 cm⁻¹ or more between like bands, 19 have the right sign, and their median error is 60%. 2 more measured bands couldn't be matched with a calculated one. 1 hadn't finished, and couldn't turn the verdict. That missed our marks, which were a median of 2.5%, nine in ten within 6%, four signs in five, and differences to 50%.", "Intensities weren't checked on surfaces. In 21 measured bands of 8 small gases, r²SCAN+rVV10's are a median 18% off, and lie between 0.7 and 1.6 times the measured ones, which are themselves unsure by 10 to 20%.", "On 10 structures, letting one more shell of atoms move moved the bands above 1200 cm⁻¹ by a median of under 0.1% (at most 0.9%), and moved or split the lower ones by a median 0.7% (at most 7.4%). The former's intensities of over 10 km/mol changed by a median of under 1% (at most 87%).", "On 10 structures, a cutoff of 800 eV with finer grids (or on a metal a finer k-mesh and semicore shells) moved the bands above 1200 cm⁻¹ by a median 0.4% (at most 0.9%), and moved or split the lower ones by a median 0.2% (at most 2.1%). The former's intensities of over 10 km/mol changed by a median 3% (at most 25%).", "Wavenumbers are unscaled, and are for this one structure at rest, with its periodic images moving in phase. Overtones, Fermi resonances, line widths, temperature, other conformers and sites, and coupling to groups that are held are all left out."], "before_the_step": {"moving_atoms": "AlHO", "modes_given": "3 of 9", "bands": [{"assignment": "O–H stretch of OH on Al", "at": "O106", "modes": 1, "harmonic_per_cm": {"r²SCAN+rVV10": 3892, "rev-vdW-DF2": 3761, "PBEsol": 3791}, "with_anharmonicity_per_cm": 3707, "harmonic_with_D_per_cm": 2835, "bond_Å": {"r²SCAN+rVV10": 0.956, "rev-vdW-DF2": 0.966, "PBEsol": 0.966}, "force_constant_eV_per_Å2": 52.2}, {"assignment": "Al–O stretch of OH on Al", "at": "O106", "modes": 1, "harmonic_per_cm": {"r²SCAN+rVV10": 824, "rev-vdW-DF2": 795, "PBEsol": 798}, "harmonic_with_D_per_cm": 808, "normal_intensity_km_per_mol": {"r²SCAN+rVV10": 31, "rev-vdW-DF2": 27, "PBEsol": 29}, "in_plane_intensity_km_per_mol": {"PBEsol": 49}, "bond_Å": {"r²SCAN+rVV10": 1.716, "rev-vdW-DF2": 1.729, "PBEsol": 1.726}, "force_constant_eV_per_Å2": 21.6}, {"assignment": "bend of OH on Al", "at": "O106", "modes": 1, "harmonic_per_cm": {"r²SCAN+rVV10": 674, "rev-vdW-DF2": 670, "PBEsol": 668}, "harmonic_with_D_per_cm": 562, "normal_intensity_km_per_mol": {"r²SCAN+rVV10": 100, "rev-vdW-DF2": 99, "PBEsol": 100}, "in_plane_intensity_km_per_mol": {"PBEsol": 110}}], "agreement": "rev-vdW-DF2's wavenumbers lie a mean 2.5% below r²SCAN+rVV10's, and it agrees on the order of 1 of 1 pair of bands 20 to 200 cm⁻¹ apart. PBEsol's wavenumbers lie a mean 2.2% below r²SCAN+rVV10's, and it agrees on the order of 1 of 1 pair of bands 20 to 200 cm⁻¹ apart.", "positions_Å": "Al75 9.17 2.51 14.61; O106 10.12 2.47 16.04; H107 10.68 3.20 16.28"}, "after_the_step": {"moving_atoms": "AlSiC₃H₉O", "modes_given": "27 of 45", "bands": [{"assignment": "antisymmetric C–H stretch of CH₃ on Si", "at": "C113 C117 C121", "modes": 6, "harmonic_per_cm": {"r²SCAN+rVV10": 3089, "rev-vdW-DF2": 3004, "PBEsol": 3032}, "range_per_cm": [3080, 3092], "with_anharmonicity_per_cm": 2961, "harmonic_with_D_per_cm": 2284, "normal_intensity_km_per_mol": {"r²SCAN+rVV10": 27, "rev-vdW-DF2": 24, "PBEsol": 19}, "in_plane_intensity_km_per_mol": {"PBEsol": 53}, "bond_Å": {"r²SCAN+rVV10": 1.095, "rev-vdW-DF2": 1.103, "PBEsol": 1.104}, "force_constant_eV_per_Å2": 29.8}, {"assignment": "symmetric C–H stretch of CH₃ on Si", "at": "C113 C117 C121", "modes": 3, "harmonic_per_cm": {"r²SCAN+rVV10": 3002, "rev-vdW-DF2": 2925, "PBEsol": 2941}, "range_per_cm": [2997, 3008], "by_field_per_cm": {"normal": 3007, "in_plane": 3001}, "with_anharmonicity_per_cm": 2874, "harmonic_with_D_per_cm": 2156, "normal_intensity_km_per_mol": {"r²SCAN+rVV10": 6.5, "rev-vdW-DF2": 6.3, "PBEsol": 4.2}, "in_plane_intensity_km_per_mol": {"PBEsol": 24}, "bond_Å": {"r²SCAN+rVV10": 1.095, "rev-vdW-DF2": 1.104, "PBEsol": 1.104}, "force_constant_eV_per_Å2": 29.8}, {"assignment": "antisymmetric deformation of CH₃ on Si", "at": "C113 C117 C121", "modes": 6, "harmonic_per_cm": {"r²SCAN+rVV10": 1451, "rev-vdW-DF2": 1411, "PBEsol": 1387}, "range_per_cm": [1431, 1455], "harmonic_with_D_per_cm": 1046, "normal_intensity_km_per_mol": {"r²SCAN+rVV10": 2.0, "rev-vdW-DF2": 2.1, "PBEsol": 3.7}, "in_plane_intensity_km_per_mol": {"PBEsol": 10}}, {"assignment": "umbrella of CH₃ on Si", "at": "C113 C117 C121", "modes": 3, "harmonic_per_cm": {"r²SCAN+rVV10": 1251, "rev-vdW-DF2": 1222, "PBEsol": 1197}, "range_per_cm": [1245, 1263], "by_field_per_cm": {"normal": 1261, "in_plane": 1247}, "harmonic_with_D_per_cm": 995, "normal_intensity_km_per_mol": {"r²SCAN+rVV10": 36, "rev-vdW-DF2": 31, "PBEsol": 38}, "in_plane_intensity_km_per_mol": {"PBEsol": 130}}, {"assignment": "Si–O stretch of O on Al and Si", "at": "O106", "share_percent": 61, "mixed_with": "Al–O stretch of O on Al and Si (38%)", "modes": 1, "harmonic_per_cm": {"r²SCAN+rVV10": 1099, "rev-vdW-DF2": 1061, "PBEsol": 1072}, "harmonic_with_D_per_cm": 1102, "bond_Å": {"r²SCAN+rVV10": 1.62, "rev-vdW-DF2": 1.634, "PBEsol": 1.63}, "force_constant_eV_per_Å2": 27.9}, {"assignment": "rock of CH₃ on Si", "at": "C113 C117 C121", "share_percent": 79, "modes": 3, "harmonic_per_cm": {"r²SCAN+rVV10": 852, "rev-vdW-DF2": 833, "PBEsol": 822}, "range_per_cm": [848, 869], "harmonic_with_D_per_cm": 732}, {"assignment": "rock of CH₃ on Si", "at": "C113 C117 C121", "share_percent": 71, "mixed_with": "antisymmetric Si–C stretch of CH₃ on Si (19%)", "modes": 2, "harmonic_per_cm": {"r²SCAN+rVV10": 754, "rev-vdW-DF2": 738, "PBEsol": 729}, "range_per_cm": [748, 760], "by_field_per_cm": {"normal": 759, "in_plane": 753}, "harmonic_with_D_per_cm": 613}, {"assignment": "antisymmetric Si–C stretch of CH₃ on Si", "at": "C113 C117 C121", "share_percent": 62, "mixed_with": "rock of CH₃ on Si (34%)", "modes": 2, "harmonic_per_cm": {"r²SCAN+rVV10": 681, "rev-vdW-DF2": 662, "PBEsol": 657}, "range_per_cm": [679, 685], "harmonic_with_D_per_cm": 554, "normal_intensity_km_per_mol": {"r²SCAN+rVV10": 1.7, "rev-vdW-DF2": 2.4, "PBEsol": 0.4}, "bond_Å": {"r²SCAN+rVV10": 1.872, "rev-vdW-DF2": 1.883, "PBEsol": 1.877}, "force_constant_eV_per_Å2": 14.5}, {"assignment": "symmetric Si–C stretch of CH₃ on Si", "at": "C113 C117 C121", "share_percent": 53, "mixed_with": "Al–O stretch of O on Al and Si (18%)", "modes": 1, "harmonic_per_cm": {"r²SCAN+rVV10": 653, "rev-vdW-DF2": 634, "PBEsol": 637}, "harmonic_with_D_per_cm": 583, "bond_Å": {"r²SCAN+rVV10": 1.873, "rev-vdW-DF2": 1.884, "PBEsol": 1.877}, "force_constant_eV_per_Å2": 14.4}], "strongest_left_out_for_their_coupling": ["symmetric Si–C stretch of CH₃ on Si", "skeletal bend at Si on three C and O"], "agreement": "rev-vdW-DF2's wavenumbers lie a mean 2.7% below r²SCAN+rVV10's, and it agrees on the order of 9 of 9 pairs of bands 20 to 200 cm⁻¹ apart. PBEsol's wavenumbers lie a mean 3.1% below r²SCAN+rVV10's, and it agrees on the order of 9 of 9 pairs of bands 20 to 200 cm⁻¹ apart.", "positions_Å": "Al75 9.19 2.51 14.60; O106 10.18 2.51 15.99; Si112 11.43 2.85 16.96; C113 11.91 4.66 16.81; H114 11.02 5.30 16.77; H115 12.53 4.98 17.65; H116 12.48 4.82 15.89; C117 10.92 2.51 18.73; H118 11.73 2.72 19.43; H119 10.63 1.46 18.86; H120 10.06 3.13 19.02; C121 12.90 1.78 16.52; H122 12.64 0.72 16.53; H123 13.73 1.93 17.22; H124 13.26 2.04 15.52"}, "difference_spectrum": {"about": "r²SCAN+rVV10's harmonic spectrum of the moving groups alone, after the step less before, for a field along the normal, with Gaussian lines 20 cm⁻¹ wide at half height. These are its largest peaks above 950 cm⁻¹ that come from the bands given, each as the km/mol of one line of the same height. A band that only shifts makes a loss beside a gain, though one of the two can be too low or too weak to be listed. Gases aren't included. Nor are any groups that were held, whose intensities can change by as much or more, as an adsorbate screens or turns them.", "peaks": [{"per_cm": 3892, "mostly": "O–H stretch of OH on Al"}, {"per_cm": 3088, "gain": 25, "mostly": "antisymmetric C–H stretch of CH₃ on Si"}, {"per_cm": 3007, "gain": 6.4, "mostly": "symmetric C–H stretch of CH₃ on Si"}, {"per_cm": 1448, "gain": 1.6, "mostly": "antisymmetric deformation of CH₃ on Si"}, {"per_cm": 1263, "gain": 33, "mostly": "umbrella of CH₃ on Si"}, {"per_cm": 1099, "mostly": "Si–O stretch of O on Al and Si"}], "held_groups": "By PBEsol's forces in fields of ±0.1 V/Å, and with each bond as a local mode, the held bonds' stretches' summed normal intensity goes from 277 to 219 km/mol for 7 O–H."}, "run_times": ["r²SCAN+rVV10 relaxation in VASP, after a rough warm-up in PBEsol, 2 runs (111 to 123 atoms): 625 to 708 s each on 32 vCPUs (AMD EPYC).", "r²SCAN+rVV10 force constants and dipole derivatives by finite differences in VASP, after a rough warm-up in PBEsol, 6 runs (111 to 123 atoms): 1,085 to 3,554 s each on 32 vCPUs (AMD EPYC).", "rev-vdW-DF2 relaxation in VASP, after a rough warm-up in PBEsol, 2 runs (111 to 123 atoms): 1,254 to 1,270 s each on 16 vCPUs (AMD EPYC).", "rev-vdW-DF2 force constants and dipole derivatives by finite differences in VASP, after a rough warm-up in PBEsol, 4 runs (111 to 123 atoms): 1,261 to 5,466 s each on 16 vCPUs (AMD EPYC).", "PBEsol relaxation in VASP, after a rough warm-up in PBEsol, 2 runs (111 to 123 atoms): 946 to 972 s each on 16 vCPUs (AMD EPYC).", "PBEsol force constants and dipole derivatives by finite differences in VASP, after a rough warm-up in PBEsol, 4 runs (111 to 123 atoms): 428 to 1,977 s each on 16 vCPUs (AMD EPYC, Intel Xeon).", "PBEsol Born charges by perturbation theory in VASP, after a rough warm-up in PBEsol, 2 runs (111 to 123 atoms): 1,439 to 2,139 s each on 16 vCPUs (AMD EPYC).", "PBEsol forces in two fields along the normal in VASP, after a rough warm-up in PBEsol, 2 runs (111 to 123 atoms): 243 to 244 s each on 16 vCPUs (AMD EPYC)."]}